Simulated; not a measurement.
{"formula": "GdRu2", "space_group": "P6_3/mmc", "property": "relaxed structure and ground state", "method": {"name": "optB88-vdW", "program": "VASP 6.6.1", "in_general": "The crystal is relaxed with density functional theory in VASP, a plane-wave PAW code, using optB88-vdW, a nonlocal van der Waals functional, with spin. DFT starts from a learned potential's guess (PET-MAD or PET-OMat) where that lies near the starting structure, and from the starting structure too where the guess goes far. A few collinear magnetic orders are tried wherever a moment survives, and the relaxation keeps the starting symmetry unless such an order lowers it. All this is at 0 K, for perfectly ordered crystals, without zero-point energy, spin–orbit coupling or a Hubbard U. VASP gives the energies, forces and stresses, and our own optimiser moves the atoms and the cell, with the stress corrected for the finite cutoff."}, "structure": {"cell": {"a": 5.262, "c": 9.01}, "sites": [["Gd", "4f", "1/3", "2/3", 0.0676], ["Ru", "2a", 0, 0, 0], ["Ru", "6h", 0.8298, 0.6596, 0.25]], "relaxed_in": "optB88-vdW", "starting_structure": "a calculated one from the Open Quantum Materials Database", "before_relaxation": {"space_group": "P6_3/mmc", "cell": {"a": 5.271, "c": 8.945}, "sites": [["Gd", "4f", "1/3", "2/3", 0.0667], ["Ru", "2a", 0, 0, 0], ["Ru", "6h", 0.8298, 0.6596, 0.25]]}}, "values": {"volume_Å3_per_atom": 18.0, "density_g_per_cm3": 11.05, "formation_energy_eV_per_atom": -0.299, "band_gap_eV": 0.0, "magnetic_order": "ferromagnetic", "net_spin_moment_μB_per_formula_unit": 6.83, "largest_atomic_spin_moment_μB": 6.97}, "notes_on_the_results": {"notes": ["Relaxed GdRu₂: space group P6_3/mmc, 12 atoms in the primitive cell, 18.00 Å³ per atom, 11.05 g/cm³", "Neighbours: Gd has 12 Ru (9 at 3.10 and 3 at 3.23 Å) and 4 Gd (3 at 3.27 and 1 at 3.29 Å). Ru1 has 6 Ru at 2.74 Å and 6 Gd at 3.10 Å [icosahedron]. Ru2 has 6 Ru (2 at 2.57, 2 at 2.69 and 2 at 2.74 Å) and 6 Gd (4 at 3.10 and 2 at 3.23 Å) [icosahedron].", "Formation energy: −0.299 eV per atom, from hcp Gd (space group P6_3/mmc, antiferromagnetic in optB88-vdW, unlike the real metal) and hcp Ru (space group P6_3/mmc).", "Magnetism: ferromagnetic, with a net moment of 6.83 μB per formula unit (μ₀M = 1.473 T). The moments within atomic spheres, whose radii are about 0.4 of each atom's shortest bond and so grow with it, are Gd 6.97, Ru1 −0.11, Ru2 −0.14 μB.", "This is the lowest state found from nine collinear starts. On the structure relaxed from parallel spins, rougher runs with fewer k-points give the states these energies in meV per Gd, by the share of Gd–Gd pairs that are opposed: parallel, 0; 3/4 at 3.28 Å and none at 5.27 Å, +4.5; half at 3.28 Å and none at 5.27 Å, +5.8; 3/4 at 3.28 Å and 2/3 at 5.27 Å, +7.1; all at 3.28 Å and none at 5.27 Å, +11.1. With each relaxed and with the full k-points, the best other state lies 5.9 meV per Gd higher. The list leaves out further states, from +7.5 up.", "Band gap (optB88-vdW): none, so it is a metal. The density of states at the Fermi level, averaged over about 0.1 eV, is 1.13 per eV per atom. Its spin polarisation is 8%, in favour of the majority spin."]}, "run_times": {"this_calculation": ["VASP, optB88-vdW single point, 8 runs (12 atoms, spin-polarised): from 3.5 min (144 k-points, light settings) to 18 min (320 k-points) on 16 vCPUs, summing to 57 min.", "VASP, optB88-vdW single point, 4 runs (24 atoms, 72 k-points, spin-polarised, light settings): 13 to 17 min each on 32 vCPUs, summing to 57 min.", "The learned potential PET-OMat, finite-difference Hessian to precondition DFT's relaxation, 3 runs (12 atoms): 9 to 18 s each on 4 vCPUs (AMD EPYC), summing to 36 s.", "VASP, optB88-vdW relaxation, 3 runs (12 atoms, spin-polarised, 4 steps): from 24 min (144 k-points) to 35 min (320 k-points) on 16 vCPUs, summing to 87 min.", "VASP, optB88-vdW single point with band energies (12 atoms, 320 k-points, bands at 64 k-points, spin-polarised): 15 min on 16 vCPUs (Intel Xeon).", "Together these used 73 vCPU-hours."]}}